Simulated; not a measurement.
{"formula": "GdFeTeO6", "space_group": "P-31c", "property": "Mössbauer parameters", "of": {"nucleus": "155Gd"}, "method": {"name": "r²SCAN", "program": "dft", "known_error": "In our tests its isomer shifts missed 17 measured ones by 0.02 mm/s on average, of a range of 0.7."}, "notes": ["The parameters are for atoms at rest. Velocities are for the γ ray of 86.5 keV. They are calculated without the U, on the structure and in the magnetic order that r²SCAN+U gave. The coupling is eQVzz, for the ground level's tabulated quadrupole moment Q of +1270 mb (Stone, IAEA, INDC(NDS)-0833, 2021).", "The isomer shift is against a source in SmPd₃, from the density at the nucleus by a straight line that is fitted to the measured shifts of 17 sites. Thirteen of those sites are in closely related silicides, and none is in an oxide. In our tests on three metals, Vzz was 0.4 to 1.6 times the measured one.", "Spin–orbit coupling is left out, which can move the gradients at and beside Gd and Te. In our tests it moved some heavy elements' by next to nothing, and Bi's in Bi₂Se₃ by over half.", "The gradients are those of the magnetic state, whose order, uneven filling of the orbitals or slight distortion can give a site a gradient or an asymmetry that the structure's symmetry forbids.", "The remaining notes are on the crystal's structure and ground state.", "In our tests on oxides, the gap in r²SCAN with a U missed measured ones by 0.5 eV on average, and was about as often too wide as too narrow.", "r²SCAN+U can choose the wrong magnetic order, or give one to a crystal that really has none."], "caution": "The crystal's structure or ground state is in some doubt; see the notes after the results.", "values": {"sites": {"Gd": {"isomer_shift_mm_per_s": 0.55, "quadrupole_coupling_mm_per_s": -2.7, "Vzz_1e21_V_per_m2": -6.12, "asymmetry": 0.0, "Vzz_axis": "along c"}}}, "structure": {"cell": {"a": 5.181, "c": 9.875}, "sites": [["Gd", "2b", 0, 0, 0], ["Fe", "2c", "1/3", "2/3", 0.25], ["Te", "2d", "2/3", "1/3", 0.25], ["O", "12i", 0.0145, 0.371, 0.6408]], "relaxed_in": "r²SCAN+U (U = 2.5 eV on Fe)", "starting_structure": "a guess, made by putting other elements into another crystal's structure, and relaxing or resizing it with learned potentials"}, "ground_state": {"method": "r²SCAN+U", "program": "dft", "energy_above_hull_meV_per_atom": 0, "magnetic_order": "antiferromagnetic", "kind_of_order_is_decided_in_this_method": false}, "notes_on_the_results": {"notes": ["No hyperfine field is given, since in our tests at Eu and Gd its contact part was 3 to 8 times the whole measured field.", "The remaining notes are on the crystal's structure and ground state.", "The magnetic order is undecided, since the lowest states are too close to rank with confidence."]}, "run_times": {"this_property": ["r²SCAN single point, 2 runs (36 atoms, spin-polarised): 30 s (90 k-points) and 33 s (24 k-points) on 16 vCPUs.", "r²SCAN single point with electric field gradients, 2 runs (36 atoms, 90 k-points, spin-polarised): 1.9 to 14 min each on 16 vCPUs (Intel Xeon).", "Together these used 4.4 vCPU-hours."]}}